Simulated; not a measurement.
{"formula": "Sc5RuAl2", "space_group": "Pbam", "property": "electric field gradients and quadrupole couplings", "method": {"name": "r²SCAN", "program": "dft", "known_error": "In our tests on 74 crystals, 83 quadrupole couplings of various elements lay typically 10% from the measured ones, and within 25% four times in five, though small ones can be far off."}, "notes": ["The gradients are for atoms at rest. Vzz is the tensor's principal value of largest size. A coupling is the size of eQVzz/h, for the isotope's tabulated quadrupole moment Q (Stone, IAEA, INDC(NDS)-0833, 2021). A site's number counts its element's sites in the structure's order."], "caution": "Some of these results are doubtful; see the notes after them.", "structure": {"cell": {"a": 6.031, "b": 11.475, "c": 4.639}, "sites": [["Sc", "2a", 0, 0, 0], ["Sc", "4g", 0.1168, 0.2789, 0], ["Sc", "4h", 0.1642, 0.6045, 0.5], ["Ru", "2c", 0, 0.5, 0], ["Al", "4h", 0.1443, 0.8599, 0.5]], "relaxed_in": "r²SCAN", "starting_structure": "a calculated one from the Alexandria database"}, "values": {"sites": {"Sc1": {"Vzz_1e21_V_per_m2": -1.56, "asymmetry": 0.85, "isotope": "45Sc", "quadrupole_coupling_size_MHz": 8.31, "highest_NQR_line_MHz": 1.64}, "Sc2": {"Vzz_1e21_V_per_m2": -1.61, "asymmetry": 0.11, "isotope": "45Sc", "quadrupole_coupling_size_MHz": 8.54, "highest_NQR_line_MHz": 1.83}, "Sc3": {"Vzz_1e21_V_per_m2": 1.79, "asymmetry": 0.61, "isotope": "45Sc", "quadrupole_coupling_size_MHz": 9.53, "highest_NQR_line_MHz": 1.96}, "Ru": {"Vzz_1e21_V_per_m2": -9.2, "asymmetry": 0.77, "isotope": "101Ru", "quadrupole_coupling_size_MHz": 102, "highest_NQR_line_MHz": 28.1}, "Al": {"Vzz_1e21_V_per_m2": 1.89, "asymmetry": 0.16, "Vzz_axis": "at 83° to its shortest bond (to Sc)", "isotope": "27Al", "quadrupole_coupling_size_MHz": 6.72, "highest_NQR_line_MHz": 2.0}}}, "ground_state": {"method": "r²SCAN", "program": "dft", "energy_above_hull_meV_per_atom": 37, "magnetic_order": "none"}, "notes_on_the_results": {"notes": ["By Löwdin's projections, Al's p orbital along the axis of Vzz holds 0.87 electrons, and the two across it 0.96 each on average. These counts move charge from anions to cations, so they compare only between sites with like neighbours, and to about 0.03 electron. In our tests an imbalance of under 0.2 electron followed the gradient poorly.", "At Sc1, Sc2, Sc3 and Ru, a coarser mesh of k-points may change the gradient by up to a quarter, or by 0.04 × 10²¹ V/m² where it is small.", "Where the asymmetry is near 1, Vzz's sign and axis say little."]}, "run_times": {"this_property": ["r²SCAN single point with electric field gradients, 2 runs (16 atoms): 12 s (288 k-points) and 19 s (560 k-points) on 16 vCPUs (AMD EPYC).", "r²SCAN single point (16 atoms, 288 k-points): 16 s on 16 vCPUs (AMD EPYC).", "Together these used 13 vCPU-minutes."]}}